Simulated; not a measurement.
{"material": "amorphous SiO₂/largely crystalline HfO₂ with an oxide layer of 50% Ba and 50% Tl, at 10.9×10¹⁴ cations/cm²", "family": "thinner and thicker dipole layers between amorphous silica and largely crystalline hafnia", "design": {"dopant": "Tl", "codopant": "Ba", "share": 50, "cations": 12}, "added_cations_1e14_per_cm2": {"Ba": 5.44, "Tl": 5.44}, "method": "Learned potentials made this structure. NEP89 quenched the two films, and PET-MAD relaxed them, and then, with every mass set to 25 u, melted the middle of the stack at 5000 K, held it at 3200 K for 4.5 ps, cooled it to 1400 K in 9 ps and then to 100 K, and relaxed it. r²SCAN at 500 eV (PAW, Γ point, dipole correction) then relaxed it for up to 12 steps, towards 0.12 eV/Å. Atoms tagged 0 stayed where the potentials put them, and those tagged 2 moved as one body. The undoped stacks' and crystalline oxides' values were calculated beforehand in the DFT code, with the same PAW files. A threshold shift is the vacuum step of a blank, which is the same stack with a layer of HfO₂, less this stack's. The blank's layer has as many cations as this one. What HSE06 adds to the blank is taken from a blank with eight. No cell was tested for whether bonds still join the silica to the hafnia.", "check_against_measurements": "At this dose the method failed its check. With La, Al and Y, mean shifts from the blank were 0.37 V off, where predicting no shift gives 0.29, though the three came out in the measured order. From the stack with no layer, which wasn't the check's zero, they were 0.20 V off. The measured values were interpolated or scaled from other doses, and the other elements and quantities are unchecked at this one. No measured shift was compared for Ba. No measured shift was compared for Tl.", "limits": "There is no silicon channel, gate metal or fixed charge, and the layer was put at the interface by hand. The potentials have no explicit long-range electrostatics. PET-MAD's energies favour large dipoles more than r²SCAN's do, so it probably exaggerates differences between layers. The slab's free faces can set its gap. The melt's height is fixed by an assumed volume for each oxide, which the added thickness mostly repeats.", "note": "This is one small glass. Its step scatters from glass to glass by 0.6 to 1.2 V, depending on the layer, so only the mean of many is a prediction. A state's shares are as the DFT code divides it among the atoms, and another division would give other shares.", "zero_of_the_shifts": "The blank only adds HfO₂ to HfO₂, which should shift nothing, yet its vacuum step lies 0.41 ± 0.05 V from that of the stack with no layer, for an unknown cause. So the zero of these shifts is unsure by about that much, and those from the blank were mostly more negative than the measured ones.", "threshold_shift_of_all_cells_V": {"mean": -1.543, "standard_error": 0.081, "cells": 124, "mean_from_the_stack_with_no_layer": -1.138}, "r2SCAN": {"vacuum_step_hafnia_less_silica_eV": -0.328, "slab_gap_eV": 2.951, "highest_filled_state_shares": {"O": 0.64, "Si": 0.01, "Hf": 0.03, "Ba": 0.01, "Tl": 0.31}, "lowest_empty_state_shares": {"O": 0.28, "Si": 0.01, "Hf": 0.02, "Ba": 0.09, "Tl": 0.61}, "threshold_shift_V": -1.08, "largest_force_left_eV_per_angstrom": 0.064, "dopants": {"Ba": {"effective_coordination_number": 5.36, "oxygen_bond_angstrom": 2.684, "share_of_its_oxygens_on_Si": 0.57, "share_of_its_oxygens_on_Hf": 0.57}, "Tl": {"effective_coordination_number": 2.58, "oxygen_bond_angstrom": 2.453, "share_of_its_oxygens_on_Si": 0.4, "share_of_its_oxygens_on_Hf": 0.67}}, "Si_O_Si_bridges": 42, "oxygens_on_one_Si": 12, "O_O_bonds": 0}, "structure_from_the_learned_potentials": {"cell_angstrom": [10.5, 10.5, 31.0], "elements": "O O Si O O O O O O O Si O O O Si Si O O Si Si O O Si Si O O Si O Si Si O Si Si Si Si Si O Si Si O Si O Si O O O O O Si O O O O O O Si O O O O O O O Si O O Si O O O O O Hf O O Hf O O O O O Hf Hf Hf O Hf O O O O Hf O O O Hf O O Hf Hf O O O O O O O Hf O O O Hf Hf Hf O O O O O O O O Hf O O O Hf Hf Hf O Hf O Hf O O Hf O O O O Hf Hf Hf O O Ba O O Tl Tl O O Ba Tl O Tl Ba Tl Tl O O Ba Ba O O Ba", "tags": "010111010010110100001001011111000111000000000101000011110111110111111000211212212211112222212211112211211212211121122121221121121222211211221221111111111111111111111", "positions_angstrom": [[8.918, 8.432, 8.407], [1.446, 9.175, 13.023], [9.775, 1.052, 7.173], [8.021, 10.215, 10.233], [9.183, 7.704, 10.803], [5.614, 0.652, 11.087], [4.837, 8.443, 8.005], [3.185, 10.415, 20.078], [6.283, 1.078, 8.621], [0.777, 1.049, 6.586], [6.102, 8.039, 11.978], [5.702, 6.305, 5.577], [0.638, 0.499, 11.276], [4.779, 6.464, 9.921], [7.134, 6.383, 6.449], [1.638, 0.167, 12.57], [3.78, 4.45, 5.322], [2.109, 9.531, 5.461], [1.842, 8.138, 6.302], [5.511, 2.351, 7.975], [7.082, 8.584, 13.064], [2.535, 3.349, 7.275], [4.111, 5.93, 5.972], [8.747, 3.545, 10.488], [6.579, 3.515, 7.752], [3.93, 8.764, 17.217], [0.401, 1.522, 10.01], [3.061, 5.978, 11.733], [3.529, 7.255, 17.56], [8.181, 8.584, 9.858], [4.159, 5.885, 7.596], [8.142, 3.76, 7.474], [2.794, 3.078, 8.844], [0.682, 0.85, 15.46], [1.856, 4.977, 11.193], [9.698, 6.284, 11.487], [8.94, 2.442, 6.874], [2.239, 0.499, 6.159], [9.228, 8.556, 6.816], [8.087, 7.658, 6.047], [5.133, 6.892, 8.44], [8.111, 5.044, 6.449], [3.501, 2.99, 6.011], [4.367, 2.756, 9.044], [4.866, 2.257, 6.501], [10.19, 2.825, 10.662], [2.849, 6.98, 5.654], [4.992, 4.159, 11.481], [3.508, 9.333, 8.334], [3.264, 0.193, 7.44], [6.653, 6.576, 7.991], [2.259, 8.384, 7.871], [6.712, 8.102, 10.396], [0.593, 5.898, 10.759], [1.554, 4.064, 12.49], [4.285, 10.207, 11.213], [0.204, 7.961, 6.359], [2.391, 4.297, 9.824], [7.624, 2.335, 10.673], [5.61, 6.532, 12.343], [4.679, 8.865, 11.972], [1.267, 1.178, 13.843], [8.663, 4.085, 8.985], [6.924, 0.952, 10.137], [3.535, 9.826, 9.848], [8.691, 4.951, 11.347], [4.655, 5.673, 11.327], [1.847, 1.861, 9.377], [0.409, 2.372, 15.987], [9.102, 10.183, 6.564], [2.8, 1.732, 5.228], [9.939, 0.973, 8.793], [10.355, 8.052, 25.345], [5.054, 10.228, 22.086], [5.092, 5.196, 22.074], [6.855, 2.805, 25.347], [1.644, 5.235, 22.068], [1.608, 4.098, 25.719], [3.355, 1.329, 23.958], [3.687, 7.562, 20.796], [10.353, 9.304, 23.761], [3.355, 2.803, 25.345], [4.866, 1.12, 19.946], [10.318, 9.234, 21.586], [8.43, 7.179, 18.364], [8.69, 6.621, 20.289], [8.605, 1.659, 25.772], [3.355, 6.58, 23.96], [6.856, 6.579, 23.959], [8.603, 9.348, 25.719], [8.605, 5.467, 24.247], [8.659, 0.001, 22.142], [10.356, 6.582, 23.956], [1.604, 1.657, 25.77], [1.567, 1.328, 20.474], [1.533, 8.052, 21.949], [5.359, 2.735, 21.228], [10.365, 3.867, 21.493], [3.355, 8.054, 25.346], [5.104, 1.657, 25.771], [0.344, 2.748, 19.739], [10.396, 5.337, 20.063], [10.354, 1.331, 23.959], [9.787, 0.029, 15.375], [9.291, 3.348, 13.874], [5.106, 6.907, 25.771], [5.15, 6.257, 20.243], [6.854, 9.303, 23.763], [10.354, 4.054, 23.765], [6.434, 7.799, 20.477], [6.998, 9.415, 21.641], [0.683, 3.72, 14.423], [6.856, 8.052, 25.346], [10.476, 7.788, 20.079], [0.107, 10.45, 19.946], [5.101, 4.098, 25.72], [8.601, 4.099, 25.721], [3.281, 5.124, 20.058], [6.855, 1.33, 23.96], [1.595, 2.718, 21.961], [8.607, 6.907, 25.772], [5.105, 0.217, 24.246], [8.61, 8.056, 21.694], [3.192, 2.461, 19.944], [3.355, 4.053, 23.761], [3.372, 3.805, 21.558], [6.991, 3.911, 21.653], [1.604, 0.218, 24.244], [6.973, 5.166, 20.053], [5.105, 5.468, 24.247], [5.104, 9.348, 25.72], [8.603, 0.218, 24.246], [6.854, 4.052, 23.763], [4.887, 6.615, 18.279], [3.225, 9.241, 21.714], [1.603, 9.348, 25.717], [5.122, 1.082, 18.077], [8.655, 5.264, 22.096], [3.355, 9.302, 23.762], [10.355, 2.803, 25.347], [1.69, 6.621, 20.521], [1.604, 5.468, 24.247], [1.604, 6.907, 25.772], [2.729, 3.736, 15.079], [1.643, 4.171, 17.69], [3.249, 6.33, 16.261], [8.587, 2.821, 21.264], [8.142, 5.444, 14.159], [4.051, 0.357, 16.02], [3.179, 0.54, 12.09], [6.68, 0.07, 20.057], [6.384, 8.988, 18.0], [8.093, 1.995, 15.353], [9.906, 6.649, 13.03], [8.73, 1.568, 19.118], [0.274, 8.87, 17.779], [8.451, 5.077, 17.332], [4.814, 4.603, 16.037], [2.16, 7.088, 18.494], [1.72, 0.076, 16.387], [4.051, 2.754, 13.178], [9.284, 9.427, 13.082], [0.325, 5.264, 15.535], [1.567, 0.048, 22.136], [2.032, 6.92, 14.065]]}, "structure_after_r2SCAN": {"cell_angstrom": [10.5, 10.5, 31.0], "elements": "O O Si O O O O O O O Si O O O Si Si O O Si Si O O Si Si O O Si O Si Si O Si Si Si Si Si O Si Si O Si O Si O O O O O Si O O O O O O Si O O O O O O O Si O O Si O O O O O Hf O O Hf O O O O O Hf Hf Hf O Hf O O O O Hf O O O Hf O O Hf Hf O O O O O O O Hf O O O Hf Hf Hf O O O O O O O O Hf O O O Hf Hf Hf O Hf O Hf O O Hf O O O O Hf Hf Hf O O Ba O O Tl Tl O O Ba Tl O Tl Ba Tl Tl O O Ba Ba O O Ba", "tags": "010111010010110100001001011111000111000000000101000011110111110111111000211212212211112222212211112211211212211121122121221121121222211211221221111111111111111111111", "positions_angstrom": [[8.918, 8.432, 8.407], [1.531, 9.171, 12.951], [9.775, 1.052, 7.173], [8.048, 10.226, 10.211], [9.249, 7.712, 10.799], [5.652, 0.646, 11.078], [4.837, 8.443, 8.005], [3.822, 10.485, 19.869], [6.283, 1.078, 8.621], [0.777, 1.049, 6.586], [6.161, 8.054, 12.015], [5.702, 6.305, 5.577], [0.661, 0.488, 11.25], [4.787, 6.53, 9.931], [7.134, 6.383, 6.449], [1.7, 0.167, 12.511], [3.78, 4.45, 5.322], [2.109, 9.531, 5.461], [1.842, 8.138, 6.302], [5.511, 2.351, 7.975], [7.123, 8.631, 13.101], [2.535, 3.349, 7.275], [4.111, 5.93, 5.972], [8.767, 3.564, 10.494], [6.579, 3.515, 7.752], [4.495, 8.753, 16.942], [0.407, 1.522, 10.005], [3.14, 5.94, 11.736], [4.102, 7.26, 17.358], [8.225, 8.591, 9.881], [4.159, 5.885, 7.596], [8.142, 3.76, 7.474], [2.794, 3.078, 8.844], [0.958, 0.809, 15.428], [1.927, 4.963, 11.176], [9.768, 6.296, 11.495], [8.94, 2.442, 6.874], [2.239, 0.499, 6.159], [9.228, 8.556, 6.816], [8.087, 7.658, 6.047], [5.133, 6.892, 8.44], [8.111, 5.044, 6.449], [3.501, 2.99, 6.011], [4.367, 2.756, 9.044], [4.866, 2.257, 6.501], [10.2, 2.824, 10.652], [2.849, 6.98, 5.654], [5.126, 4.186, 11.368], [3.508, 9.333, 8.334], [3.264, 0.193, 7.44], [6.653, 6.576, 7.991], [2.259, 8.384, 7.871], [6.769, 8.104, 10.436], [0.658, 5.889, 10.775], [1.675, 3.969, 12.41], [4.33, 10.192, 11.202], [0.204, 7.961, 6.359], [2.418, 4.334, 9.77], [7.64, 2.347, 10.67], [5.662, 6.544, 12.356], [4.727, 8.871, 11.99], [1.364, 1.171, 13.782], [8.663, 4.085, 8.985], [6.956, 0.959, 10.127], [3.563, 9.808, 9.848], [8.749, 4.968, 11.353], [4.733, 5.693, 11.313], [1.852, 1.866, 9.374], [0.648, 2.323, 15.958], [9.102, 10.183, 6.564], [2.8, 1.732, 5.228], [9.939, 0.973, 8.793], [10.998, 8.159, 25.149], [5.693, 10.339, 21.88], [5.734, 5.284, 21.875], [7.498, 2.911, 25.151], [2.278, 5.325, 21.887], [2.251, 4.204, 25.523], [3.998, 1.436, 23.761], [4.329, 7.653, 20.607], [10.996, 9.411, 23.565], [3.998, 2.91, 25.149], [5.491, 1.188, 19.727], [10.952, 9.337, 21.408], [9.0, 7.208, 18.228], [9.31, 6.716, 20.166], [9.248, 1.766, 25.575], [3.998, 6.687, 23.763], [7.499, 6.686, 23.763], [9.246, 9.454, 25.523], [9.248, 5.574, 24.05], [9.287, 0.109, 21.928], [10.999, 6.688, 23.759], [2.247, 1.764, 25.573], [2.211, 1.412, 20.277], [2.182, 8.158, 21.759], [6.004, 2.813, 21.015], [11.003, 3.951, 21.311], [3.998, 8.16, 25.15], [5.748, 1.764, 25.575], [0.969, 2.826, 19.568], [11.03, 5.409, 19.879], [10.998, 1.437, 23.762], [10.119, -0.113, 15.447], [9.513, 3.349, 13.882], [5.749, 7.014, 25.575], [5.766, 6.341, 20.057], [7.497, 9.41, 23.566], [10.997, 4.161, 23.569], [7.08, 7.844, 20.323], [7.63, 9.509, 21.443], [0.956, 3.657, 14.37], [7.499, 8.159, 25.15], [11.082, 7.849, 19.945], [0.754, 10.517, 19.746], [5.744, 4.205, 25.524], [9.245, 4.206, 25.525], [3.901, 5.2, 19.881], [7.498, 1.437, 23.763], [2.239, 2.801, 21.771], [9.25, 7.014, 25.575], [5.748, 0.324, 24.05], [9.24, 8.168, 21.541], [3.832, 2.539, 19.749], [3.998, 4.16, 23.565], [4.013, 3.878, 21.366], [7.613, 3.982, 21.474], [2.247, 0.324, 24.048], [7.584, 5.214, 19.845], [5.748, 5.574, 24.051], [5.747, 9.454, 25.523], [9.247, 0.325, 24.05], [7.498, 4.159, 23.567], [5.48, 6.65, 18.07], [3.866, 9.338, 21.52], [2.246, 9.455, 25.521], [5.692, 1.101, 17.849], [9.272, 5.372, 21.898], [3.998, 9.409, 23.566], [10.998, 2.91, 25.151], [2.325, 6.707, 20.361], [2.247, 5.574, 24.051], [2.247, 7.014, 25.575], [2.995, 3.626, 14.942], [2.03, 4.293, 17.575], [3.729, 6.284, 16.111], [9.222, 2.917, 21.107], [8.483, 5.413, 14.334], [4.477, 0.371, 15.852], [3.23, 0.559, 12.036], [7.289, 0.098, 19.812], [6.968, 9.03, 17.746], [8.413, 2.012, 15.461], [10.015, 6.697, 13.019], [9.363, 1.615, 18.974], [0.776, 8.839, 17.635], [8.527, 5.031, 17.458], [5.175, 4.51, 15.831], [2.756, 7.149, 18.324], [2.129, 0.087, 16.23], [4.313, 2.697, 13.072], [9.391, 9.372, 13.165], [0.69, 5.276, 15.384], [2.216, 0.15, 21.939], [2.28, 6.978, 14.05]]}, "run_times": ["melt and quench of 2 cells with the learned potential PET-MAD, 64 runs (165 atoms): 3,746 to 5,618 s each on 4 vCPUs (AMD EPYC).", "r²SCAN relaxation, 124 runs (165 atoms): 135 to 843 s each on 16 vCPUs (AMD EPYC, Intel Xeon).", "HSE06 single point, 4 runs (165 atoms): 507 to 550 s each on 16 vCPUs (AMD EPYC)."]}